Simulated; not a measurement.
{"title": "Selective deposition: binding and first reactions of SiHCl₃ [trichlorosilane] on bare Ge(100), with buckled dimers (p(2×2))", "notation": "A star marks what is bound to the surface.", "series": [{"series": "Selective deposition: SiHCl₃ [trichlorosilane] on each surface", "what_changes": "the surface"}, {"series": "Selective deposition: each precursor on bare Ge(100), with buckled dimers (p(2×2))", "what_changes": "the precursor"}], "method": {"slab": "The slab was cut from the bulk crystal, with 7 atomic layers and an H-capped back. The lowest 2 layers and their H are held. For this record DFT relaxed all but the 32 held atoms of the slab's 72 (Ge₅₆H₁₆), in a periodic cell of 11.31 by 11.31 Å at 90° (1.28 nm²) that is 27.5 Å high.", "dft": "Plane-wave PAW DFT, with a cutoff of 510 eV (around which the plane waves fade out), a 2×2 mesh of k-points shifted from Γ by 0.5 and 0.5 of a step, Gaussian smearing of 0.01 eV and a dipole correction. Each gas is one molecule in a box, at the same cutoff. Structures were converged on r²SCAN+rVV10's own forces, to 0.03 eV/Å unless a doubt says otherwise, by our optimiser, in which a learned potential only chooses the next point. Each energy is then a single point with a search for lower electronic states, magnetic ones included. The values in HSE06-D3(BJ), optB88-vdW and rev-vdW-DF2 are such single points on r²SCAN+rVV10's structures, and not those methods' own minima or saddles. ωB97M-V was run only where r²SCAN+rVV10 gives the slab a gap of over 1.2 eV in all the states concerned.", "search_for_poses": "Poses of the whole molecule were proposed by the learned potential PET-MAD-S 1.6.0 and another learned potential, from 208 starts and by brief heating. DFT relaxed 6 of the lowest. The bound state is the lowest that stayed whole, of those and of the reactions' own starts, and a lower one may exist.", "search_for_reactions": "The sorts of reaction were chosen by rule, from the molecule's groups and the face's sites. Each was searched with the potential PET-MAD (PET-MAD-S 1.6, learned from r²SCAN without spin), with D3(BJ) added, from many docked starts at a few sites of each kind and from the lowest poses, by climbing from half-made bonds and by driving them. A second search with a learned potential proposed further paths. DFT followed the likeliest paths of the likeliest sorts, going by their tops and by how firmly their products are held. A product is its own path's, and a lower one may lie at another site. A saddle has a negative curvature in DFT, and was followed down on both sides. No barrier was searched for between the gas, the bound state and a path's own start. A lower path, or another reaction altogether, may exist.", "warnings": "The optimiser's points go through the program's interface for dynamics, which can warn of a trajectory's energy whenever the search jumps to an unrelated structure. A real change of electronic state at a given structure shows against its single point, and is then listed as a doubt.", "states": "All of these are r²SCAN+rVV10's, unless a key names another method. An atom's number is its place in the cell, and a bonded neighbour is any atom within about 1.3 times the sum of the covalent radii, which at a saddle can be a mere contact. Energies count from the surface before the step, with any arriving gas far away. An imaginary wavenumber is from DFT's curvature along a direction that the optimiser's model gave, so its size is a lower limit. Bader's charges are left out where their basins were doubtful, and on a slab with covalent bonds between like atoms, where their signs can mislead. Löwdin's are on another scale, and are too positive by the electrons that their orbitals miss, as their mean shows. A slab's gap and edges are those of the whole thin slab at its k-points, surface states and underside included, so they aren't the material's own. Those points omit Γ, so they can overstate even the slab's gap, and serve only to compare states. Where a molecule has no bound empty level, its LUMO is a state of its box. The dipole is the whole cell's, and is positive where its positive end is on top. Lists of vibrations hold the other atoms still, and so can give a smaller imaginary one. Positions are those of the molecule and the atoms that hold it, with the vacuum along +z."}, "known_errors": ["This method's transition states missed our check against measurements: r²SCAN+rVV10 put 18 of 19, mostly of small molecules on silicon and metals, lower against the gas than experiments do, and was off by 0.38 eV on average (76% of their mean size, or 3.7 decades in a rate at 250 °C), and rev-vdW-DF2 by 0.30 eV (59%). A second check judged r²SCAN+rVV10's mean errors by pass marks that we fixed beforehand. Its measurements are mostly of small molecules, and its desorptions mostly of weakly bound ones, near 200 K. The 55 free-energy barriers to desorption from metals were 22% off, mostly too high, which passes, but is no better than guessing one value for all (rev-vdW-DF2 was 30% off, mostly too low, and misses). Without Au and Ag r²SCAN+rVV10's error is 32%, which would miss. The 31 on bare oxides and graphite were 18% off, which passes (rev-vdW-DF2 was 29% off, and misses). The 20 prefactors of desorption were 1.5 decades off, mostly too high, which only just passes, but is no better than guessing one value for all. The 16 free-energy barriers to a first reaction on metals were 26% off, mostly too low, which misses (rev-vdW-DF2 was 26% off, mostly too low, and misses). The 14 free-energy barriers to a layer's decomposition on metals were 51% off, mostly too high, which misses, and is no better than guessing one value for all (rev-vdW-DF2 was 50% off, and misses). The worst was four times too high, in a perfect layer that left its fragments no free site, and 3 more layers gave no value. The 10 chances that a precursor reacts at a collision were 4.2 decades off, too high in 8, which misses, and is no better than guessing one value for all (rev-vdW-DF2 was 4.0 decades off, too high in 8, and misses). About half of those references are our estimates from the dose that saturates a face, whereas the calculation is for its best site. The 12 chances that H₂ or CH₄ reacts at a collision with a metal were 1.6 decades off, too high in 12, which passes (rev-vdW-DF2 was 1.0 decades off, too high in 10, and passes). The 43 full layers' densities were 27% off, which misses. On metals the outcome was right for 42 of 43 molecules that react on heating, and 18 of 27 that leave whole, which misses. Another 5 of its slowest cases hadn't ended. No rate was checked for a precursor of Mo, Ru or Hf, on a native oxide, or for any precursor on a layer.", "In r²SCAN+rVV10, 39 bound states moved by 0.02 eV on average (1% of the binding), and by 0.2 eV at most. The tops of 34 fastest reactions moved by 0.11 eV (11% of the barrier): four were lower by 0.1 to 0.5 eV, and three were higher, the worst by 0.8 and 1.2 eV. Once a slower reaction's top fell by 0.5 eV, which made it the fastest. Both searches share their potentials and their rules for sites, so they can miss the same path.", "Outside the rates, energies are electronic ones, extrapolated to no smearing, with no zero-point, thermal or entropy terms and no spin–orbit coupling. They hold for this slab and coverage, and the slab's size wasn't varied for this case.", "The face is one ideal slab, without steps, defects or impurities other than any that its description names, and it carries one such molecule in each cell.", "These are calculated steps on ideal slabs, and no forecast of whether or where a film grows, even where the methods agree. A rule that we built on such steps called 22 of 50 published cases of selective deposition rightly (44%), where always saying “no selectivity” gets 25."], "doubts": ["The p(2×2) buckling stands in for the real face's closely related c(4×2).", "Scissions were searched for within a row of dimers. One across the trough between two rows is given only if a pose fell that way, and its top might be lower, as one molecule's was by 0.25 eV."], "binding": {"value": {"quantity": "adsorption energy, which is negative where it binds. With its sign turned it's the barrier to desorption, if none lies in the way of adsorption", "eV": {"r²SCAN+rVV10": -0.48, "HSE06-D3(BJ)": -0.68, "optB88-vdW": -0.52, "rev-vdW-DF2": -0.4}, "agreement": "The slab's 4 methods with dispersion agree on the sign, and span 0.28 eV, or 58% of r²SCAN+rVV10's value."}, "relaxed_poses_above_the_lowest_in_r²SCAN+rVV10_eV": "0.00 (it reacted), 0.15 (it reacted), 0.22 (it reacted), 1.16, 1.16, 1.16. These are the relaxations' own energies, before any search for a lower magnetic state.", "held_by": "no bond or hydrogen bond, going by distances", "shortest_distances_Å": {"its Cl to the face's Ge": 2.95}, "states": {"the surface alone": {"bonded_neighbours_Å": {"Ge50": "Ge47 2.53, Ge42 2.53, Ge53 2.53", "Ge51": "Ge44 2.44, Ge43 2.44, Ge56 2.53"}, "loewdin_charges_e": {"Ge50": -0.09, "Ge51": 0.2, "mean of all atoms": 0.03}, "gap_eV": {"r²SCAN+rVV10": 0.42, "HSE06-D3(BJ)": 0.76}, "band_edges_from_the_vacuum_eV": {"r²SCAN+rVV10": {"highest_filled": -5.0, "lowest_empty": -4.58}, "HSE06-D3(BJ)": {"highest_filled": -5.1, "lowest_empty": -4.34}}, "dipole_e_Å": -0.15}, "the free molecule": {"bonded_neighbours_Å": {"Si73": "H74 1.47, Cl75 2.03, Cl76 2.03, Cl77 2.03", "Cl75": "Si73 2.03", "Cl77": "Si73 2.03"}, "loewdin_charges_e": {"Si73": 1.09, "Cl75": -0.22, "Cl77": -0.22, "mean of all atoms": 0.07}, "homo_lumo_gap_eV": {"r²SCAN+rVV10": 7.45, "HSE06-D3(BJ)": 8.21}}, "the bound molecule": {"bonded_neighbours_Å": {"Ge50": "Ge53 2.51, Ge42 2.52, Ge47 2.52", "Ge51": "Ge43 2.46, Ge44 2.46, Ge56 2.54", "Si73": "H74 1.47, Cl75 2.02, Cl76 2.03, Cl77 2.06", "Cl75": "Si73 2.02", "Cl77": "Si73 2.06"}, "loewdin_charges_e": {"Ge50": -0.13, "Ge51": 0.19, "Si73": 1.04, "Cl75": -0.19, "Cl77": -0.16, "mean of all atoms": 0.03}, "gap_eV": {"r²SCAN+rVV10": 0.47, "HSE06-D3(BJ)": 0.82}, "dipole_e_Å": -0.09}}, "vibrations": {"method": "r²SCAN+rVV10, harmonic, with imaginary wavenumbers written as negative", "moving_atoms": "HCl3Si", "zero_point_energy_less_the_reactants_eV": 0.01, "wavenumbers_per_cm": [2286, 772, 766, 599, 553, 467, 243, 177, 171, 75, 56, 49, 36, 23, 17]}, "positions_Å": "Ge42 7.23 7.09 14.06; Ge43 4.08 9.87 14.07; Ge44 7.08 12.89 14.06; Ge47 9.88 9.74 14.06; Ge50 8.99 7.98 15.63; Ge51 4.94 12.02 14.90; Ge53 10.66 6.30 14.80; Ge56 3.23 13.74 15.67; Si73 6.79 10.01 17.42; H74 7.32 10.23 16.07; Cl75 8.23 10.13 18.84; Cl76 5.77 8.26 17.55; Cl77 5.45 11.53 17.76"}, "notes_on_the_binding": ["HSE06-D3(BJ)'s values are less sure, since the program warned of the bound molecule (dispersion reference change)."], "reactions": [{"sort": "scission of its Si–Cl bond", "equation": "SiHCl₃ → SiHCl₂* + Cl*", "reacting_bonds": {"where_the_path's_search_began": "with the molecule's Si brought to a Ge atom bonded to three Ge, and its Cl to a Ge atom bonded to three Ge, across the bond between those", "bonds_to_form": ["Si73–Ge56", "Cl76–Ge51"], "bonds_to_break": ["Si73–Cl76"], "bonds_free_to_break_or_stay": ["Ge56–Ge51"]}, "outcome": "One saddle was found on the path.", "values": [{"quantity": "barrier, from the bound molecule to the highest saddle", "eV": {"r²SCAN+rVV10": 0.44, "HSE06-D3(BJ)": 0.49, "optB88-vdW": 0.46, "rev-vdW-DF2": 0.42}, "agreement": "The slab's 4 methods with dispersion span 0.07 eV, or 16% of r²SCAN+rVV10's value."}, {"quantity": "energy of the highest saddle, from the reactants apart", "eV": {"r²SCAN+rVV10": -0.05, "HSE06-D3(BJ)": -0.2, "optB88-vdW": -0.07, "rev-vdW-DF2": 0.02}, "agreement": "The slab's 4 methods with dispersion lie on both sides of zero, and span 0.22 eV, about a value near zero."}, {"quantity": "reaction energy with all the products on the surface, from the reactants apart", "eV": {"r²SCAN+rVV10": -1.64, "HSE06-D3(BJ)": -1.85, "optB88-vdW": -1.48, "rev-vdW-DF2": -1.36}, "agreement": "The slab's 4 methods with dispersion agree on the sign, and span 0.49 eV, or 30% of r²SCAN+rVV10's value."}], "notes": ["Where two minima follow each other on the path, the saddle between them wasn't located. They can differ in conformation or in bonding.", "In the potential, 3 of the 15 paths that were found reached the product with no saddle."], "states": [{"state": "the path's start", "is": "a minimum", "energy_eV": -0.38, "lengths_Å": {"Si73–Ge56": 5.2, "Cl76–Ge51": 4.76, "Si73–Cl76": 2.02, "Ge56–Ge51": 2.53}}, {"state": "intermediate 1", "is": "a minimum", "energy_eV": -0.39, "lengths_Å": {"Si73–Ge56": 4.31, "Cl76–Ge51": 3.07, "Si73–Cl76": 2.05, "Ge56–Ge51": 2.56}, "bonded_neighbours_Å": {"Ge51": "Ge44 2.44, Ge43 2.44, Ge56 2.56", "Ge56": "Ge41 2.53, Ge48 2.53, Ge51 2.56", "Si73": "H74 1.47, Cl75 2.02, Cl77 2.02, Cl76 2.05", "Cl76": "Si73 2.05"}, "loewdin_charges_e": {"Ge51": 0.19, "Ge56": -0.11, "Si73": 1.07, "Cl76": -0.17, "mean of all atoms": 0.03}, "gap_eV": {"r²SCAN+rVV10": 0.46, "HSE06-D3(BJ)": 0.81}, "dipole_e_Å": 0.16}, {"state": "the saddle", "is": "a saddle", "energy_eV": -0.05, "lengths_Å": {"Si73–Ge56": 3.04, "Cl76–Ge51": 2.67, "Si73–Cl76": 2.13, "Ge56–Ge51": 2.51}, "angles_deg": {"Cl76–Si73–Ge56": 81, "Ge51–Ge56–Si73": 88, "Si73–Cl76–Ge51": 108, "Ge56–Ge51–Cl76": 83}, "imaginary_wavenumber_per_cm": 120, "bonded_neighbours_Å": {"Ge51": "Ge44 2.45, Ge43 2.45, Ge56 2.51, Cl76 2.67", "Ge56": "Ge41 2.49, Ge48 2.49, Ge51 2.51", "Si73": "H74 1.47, Cl75 2.05, Cl77 2.05, Cl76 2.13", "Cl76": "Si73 2.13, Ge51 2.67"}, "loewdin_charges_e": {"Ge51": 0.2, "Ge56": -0.12, "Si73": 0.98, "Cl76": -0.13, "mean of all atoms": 0.03}, "gap_eV": {"r²SCAN+rVV10": 0.54, "HSE06-D3(BJ)": 0.89}, "dipole_e_Å": -0.13}, {"state": "the path's end", "is": "a minimum", "energy_eV": -1.64, "lengths_Å": {"Si73–Ge56": 2.37, "Cl76–Ge51": 2.2, "Si73–Cl76": 4.05, "Ge56–Ge51": 2.51}, "bonded_neighbours_Å": {"Ge51": "Cl76 2.20, Ge44 2.46, Ge43 2.47, Ge56 2.51", "Ge56": "Si73 2.37, Ge41 2.45, Ge48 2.45, Ge51 2.51", "Si73": "H74 1.48, Cl77 2.06, Cl75 2.07, Ge56 2.37", "Cl76": "Ge51 2.20"}, "loewdin_charges_e": {"Ge51": 0.3, "Ge56": -0.05, "Si73": 0.82, "Cl76": -0.27, "mean of all atoms": 0.03}, "gap_eV": {"r²SCAN+rVV10": 0.62, "HSE06-D3(BJ)": 0.98}, "dipole_e_Å": -0.34}], "vibrations_at_its_top": {"method": "r²SCAN+rVV10, harmonic, with imaginary wavenumbers written as negative", "moving_atoms": "HCl3Ge2Si", "zero_point_energy_less_the_reactants_eV": 0.01, "wavenumbers_per_cm": [2263, 877, 852, 585, 509, 382, 233, 216, 212, 187, 165, 146, 138, 107, 98, 84, 77, 31, 31, 13, -118]}, "positions_Å": {"the saddle": "Ge41 4.23 4.12 14.03; Ge43 4.08 -1.47 14.04; Ge44 7.13 1.58 14.04; Ge48 1.54 1.42 14.03; Ge51 5.03 0.63 14.86; Ge56 3.32 2.34 15.51; Si73 3.96 1.75 18.43; H74 4.33 1.40 19.81; Cl75 1.97 1.23 18.43; Cl76 5.28 0.36 17.51; Cl77 4.55 3.72 18.36", "the path's end": "Ge41 4.32 4.16 13.93; Ge43 4.08 -1.43 14.05; Ge44 7.10 1.58 14.05; Ge48 1.48 1.36 14.01; Ge51 5.18 0.49 15.14; Ge56 3.42 2.27 15.20; Si73 3.03 3.20 17.34; H74 2.70 2.28 18.45; Cl75 1.48 4.55 17.19; Cl76 5.61 0.07 17.26; Cl77 4.72 4.24 17.89"}}, {"sort": "a reaction in which its Si–Cl bond parts", "equation": "SiHCl₃ → SiHCl₂* + Cl*", "reacting_bonds": {"where_the_path's_search_began": "as in a pose that reacted while it was relaxed", "bonds_to_form": ["Cl76–Ge51", "Si73–Ge56"], "bonds_to_break": ["Si73–Cl76"]}, "outcome": "One saddle was found on the path.", "values": [{"quantity": "barrier, from the bound molecule to the highest saddle", "eV": {"r²SCAN+rVV10": 0.44, "HSE06-D3(BJ)": 0.49, "optB88-vdW": 0.46, "rev-vdW-DF2": 0.43}, "agreement": "The slab's 4 methods with dispersion span 0.06 eV, or 14% of r²SCAN+rVV10's value."}, {"quantity": "energy of the highest saddle, from the reactants apart", "eV": {"r²SCAN+rVV10": -0.05, "HSE06-D3(BJ)": -0.19, "optB88-vdW": -0.06, "rev-vdW-DF2": 0.02}, "agreement": "The slab's 4 methods with dispersion lie on both sides of zero, and span 0.21 eV, about a value near zero."}, {"quantity": "reaction energy with all the products on the surface, from the reactants apart", "eV": {"r²SCAN+rVV10": -1.6, "HSE06-D3(BJ)": -1.83, "optB88-vdW": -1.45, "rev-vdW-DF2": -1.33}, "agreement": "The slab's 4 methods with dispersion agree on the sign, and span 0.50 eV, or 31% of r²SCAN+rVV10's value."}], "notes": ["Where two minima follow each other on the path, the saddle between them wasn't located. They can differ in conformation or in bonding."], "states": [{"state": "the saddle", "is": "a saddle", "energy_eV": -0.05, "lengths_Å": {"Cl76–Ge51": 2.65, "Si73–Ge56": 3.05, "Si73–Cl76": 2.13}, "angles_deg": {"Si73–Cl76–Ge51": 108, "Cl76–Si73–Ge56": 81}, "imaginary_wavenumber_per_cm": 120, "bonded_neighbours_Å": {"Ge51": "Ge44 2.45, Ge43 2.45, Ge56 2.51, Cl76 2.65", "Ge56": "Ge41 2.49, Ge48 2.50, Ge51 2.51", "Si73": "H74 1.47, Cl75 2.05, Cl77 2.05, Cl76 2.13", "Cl76": "Si73 2.13, Ge51 2.65"}, "loewdin_charges_e": {"Ge51": 0.2, "Ge56": -0.12, "Si73": 0.98, "Cl76": -0.13, "mean of all atoms": 0.03}, "gap_eV": {"r²SCAN+rVV10": 0.54, "HSE06-D3(BJ)": 0.89}, "dipole_e_Å": -0.11}, {"state": "the path's end", "is": "a minimum", "energy_eV": -1.6, "lengths_Å": {"Cl76–Ge51": 2.2, "Si73–Ge56": 2.38, "Si73–Cl76": 4.33}, "bonded_neighbours_Å": {"Ge51": "Cl76 2.20, Ge44 2.47, Ge43 2.47, Ge56 2.52", "Ge56": "Si73 2.38, Ge41 2.45, Ge48 2.45, Ge51 2.52", "Si73": "H74 1.48, Cl77 2.06, Cl75 2.06, Ge56 2.38", "Cl76": "Ge51 2.20"}, "loewdin_charges_e": {"Ge51": 0.31, "Ge56": -0.06, "Si73": 0.82, "Cl76": -0.27, "mean of all atoms": 0.03}, "gap_eV": {"r²SCAN+rVV10": 0.58, "HSE06-D3(BJ)": 0.94}, "dipole_e_Å": -0.34}]}], "rates": {"about": "Rates are by transition-state theory, from each named method's energies on r²SCAN+rVV10's structures, with a value for each temperature. The spread is the range of the methods' logarithms. rev-vdW-DF2 and optB88-vdW are close kin, so their agreement shows little. Gases are ideal, with their translation, rigid rotation, symmetry number and spin. Calculated vibrations are r²SCAN+rVV10's harmonic ones, of the whole molecule and of the surface's light atoms that it engages. A small imaginary one counts as real, and any under 50 cm⁻¹ is raised to that. Estimated vibrations come from a rule of ours, which turns a gas's rigid motions into soft vibrations and is fitted to calculated ones, so their prefactors are only typical ones. On 919 calculated states, most of them outside that fit, it misses the free energy's thermal part by 12% on average (about 13-fold in a rate at 280 °C), and by far more with bulky ligands, so it's shifted to match a like calculated state where there is one. Every site is taken to cover 0.2 nm², to match the calculated one, to ignore its neighbours and to trap each molecule that strikes it while it's empty. Desorption follows from that by detailed balance. “At once” marks a constant over kT/h, about 10¹³ s⁻¹, where this theory fails and no spread is given. A reaction's rate is how fast an unreacted site is converted for good, if that were its only reaction. A product can fall back until its by-product leaves, or until a further step uses it up, which is assumed to take a second. Only the time that a site spends unreacted is counted, so a rate can exceed that step's. The rate includes the wait for a molecule, so it can't exceed the collisions, and methods that all reach that limit may still differ on the barrier. Tunnelling, other conformers and a weakly bound molecule's free gliding are left out, so the spread isn't the whole error. These are single steps on an ideal face, and not rates of growth.", "celsius": [150, 250, 350, 450], "gas_pressure_Pa": 10, "log10_collisions_with_a_site_per_second": [4.3, 4.3, 4.3, 4.2], "the_whole_molecule": {"vibrations": "calculated", "entropy_of_adsorption_J_per_mol_K_at_250_C_and_1_bar": -151, "desorption": {"log10_prefactor_per_second_at_250_C": 16.0, "arrhenius_activation_energy_eV_at_250_C": {"r²SCAN+rVV10": 0.37, "optB88-vdW": 0.42, "HSE06-D3(BJ)": 0.57}, "log10_rate_constant_per_second": {"r²SCAN+rVV10": [11.5, 12.4, 12.9, "at once"], "rev-vdW-DF2": [12.4, "at once", "at once", "at once"], "optB88-vdW": [11.0, 12.0, 12.6, 13.0], "HSE06-D3(BJ)": [9.1, 10.5, 11.3, 11.9], "spread": [3.3, null, null, null]}}, "log10_share_of_sites_taken_if_it_did_not_react": {"r²SCAN+rVV10": [-7.2, -8.1, -8.7, -9.1], "rev-vdW-DF2": [-8.1, -8.8, -9.3, -9.6], "optB88-vdW": [-6.7, -7.7, -8.4, -8.8], "HSE06-D3(BJ)": [-4.8, -6.2, -7.1, -7.7], "spread": [3.3, 2.6, 2.2, 1.9]}}, "reactions": [{"equation": "SiHCl₃ → SiHCl₂* + Cl*", "note": "By r²SCAN+rVV10 at 450 °C its product mostly falls back, so its rate rests on the assumed further step, and would be higher if that is quicker.", "vibrations": "calculated", "over_its_transition_state_from_the_bound_molecule": {"log10_prefactor_per_second_at_250_C": 12.1, "arrhenius_activation_energy_eV_at_250_C": {"r²SCAN+rVV10": 0.44, "rev-vdW-DF2": 0.43, "optB88-vdW": 0.46, "HSE06-D3(BJ)": 0.49}, "log10_rate_constant_per_second": {"r²SCAN+rVV10": [6.9, 7.9, 8.6, 9.1], "rev-vdW-DF2": [7.1, 8.0, 8.7, 9.2], "optB88-vdW": [6.6, 7.7, 8.4, 8.9], "HSE06-D3(BJ)": [6.3, 7.4, 8.2, 8.7], "spread": [0.8, 0.6, 0.5, 0.5]}}, "log10_reverse_rate_constant_per_second": {"r²SCAN+rVV10": [-6.9, -3.3, -0.8, 1.0], "rev-vdW-DF2": [-4.4, -1.2, 0.9, 2.5], "optB88-vdW": [-4.8, -1.6, 0.6, 2.2], "HSE06-D3(BJ)": [-7.7, -3.9, -1.3, 0.6], "spread": [3.3, 2.7, 2.2, 1.9]}, "log10_rate_of_first_reaching_its_product_per_site_per_second": {"r²SCAN+rVV10": [-0.3, -0.2, -0.1, 0.0], "rev-vdW-DF2": [-1.0, -0.8, -0.6, -0.5], "optB88-vdW": [0.0, 0.0, 0.1, 0.1], "HSE06-D3(BJ)": [1.5, 1.3, 1.1, 1.0], "spread": [2.5, 2.1, 1.7, 1.5]}, "log10_rate_per_site_per_second_if_it_were_the_only_reaction": {"r²SCAN+rVV10": [-0.3, -0.2, -0.2, -1.1], "rev-vdW-DF2": [-1.0, -0.8, -1.6, -3.0], "optB88-vdW": [0.0, 0.0, -0.7, -2.1], "HSE06-D3(BJ)": [1.5, 1.3, 1.1, 0.4], "spread": [2.5, 2.1, 2.7, 3.4]}}, {"equation": "SiHCl₃ → SiHCl₂* + Cl*", "note": "By r²SCAN+rVV10 at 450 °C its product mostly falls back, so its rate rests on the assumed further step, and would be higher if that is quicker.", "vibrations": "calculated and estimated", "over_its_transition_state_from_the_bound_molecule": {"log10_prefactor_per_second_at_250_C": 12.1, "log10_rate_constant_per_second": {"r²SCAN+rVV10": [6.9, 7.9, 8.6, 9.0], "rev-vdW-DF2": [7.0, 8.0, 8.7, 9.1], "optB88-vdW": [6.6, 7.7, 8.4, 8.9], "HSE06-D3(BJ)": [6.3, 7.4, 8.2, 8.7], "spread": [0.7, 0.6, 0.5, 0.4]}}, "log10_rate_per_site_per_second_if_it_were_the_only_reaction": {"r²SCAN+rVV10": [-0.3, -0.2, -0.3, -1.3], "rev-vdW-DF2": [-1.1, -0.9, -1.8, -3.2], "optB88-vdW": [-0.1, -0.1, -0.9, -2.3], "HSE06-D3(BJ)": [1.5, 1.2, 1.0, 0.2], "spread": [2.6, 2.1, 2.8, 3.4]}}]}, "run_times": ["placing of the adsorbate's starts, by geometry alone: 2 s on 4 vCPUs (AMD EPYC).", "relaxations with a learned potential, and not DFT, 2 runs (77 atoms): 2 to 20 s each on one shared H100.", "anneals by molecular dynamics, and relaxations with a learned potential, and not DFT, 3 runs (77 atoms): 37 to 62 s each on one shared H100.", "search for poses with the learned potential PET-MAD-S 1.6.0 and D3 (77 atoms): 951 s on 16 vCPUs (AMD EPYC).", "r²SCAN+rVV10 relaxation, with the learned potential PET-MAD choosing the steps, 10 runs (72 to 77 atoms): 64 to 638 s each on 16 vCPUs (AMD EPYC, Intel Xeon).", "r²SCAN+rVV10 single point, with a search for lower electronic states, 13 runs (72 to 77 atoms): 158 to 311 s each on 16 vCPUs (AMD EPYC, Intel Xeon).", "r²SCAN+rVV10 relaxation of a molecule in the DFT code, with the learned potential PET-MAD choosing the steps (5 atoms): 26 s on 8 vCPUs (AMD EPYC).", "r²SCAN+rVV10 single point of a molecule in the DFT code, with a search for lower electronic states (5 atoms): 28 s on 8 vCPUs (AMD EPYC).", "search for the step's paths with the learned potential PET-MAD and D3(BJ) (77 atoms): 3,350 s on 16 vCPUs (AMD EPYC).", "first guesses at the step's saddles with the learned potential PET-MAD and D3(BJ) (77 atoms): 384 s on 16 vCPUs (AMD EPYC).", "searches for saddles and their ends with a learned potential, and not DFT, 3 runs (77 atoms): 20 to 240 s each on one shared H100.", "turning groups about their bonds, with no energies: 3 s on 4 vCPUs (AMD EPYC).", "checks of the proposed structures with the learned potential PET-MAD and D3(BJ) (77 atoms): 63 s on 8 vCPUs (AMD EPYC).", "r²SCAN+rVV10 search for saddles and their ends in the DFT code, with the learned potential PET-MAD choosing the steps, 2 runs (77 atoms): 687 to 1,253 s each on 32 vCPUs (AMD EPYC).", "rev-vdW-DF2 single point of a molecule in the DFT code, with a search for lower electronic states (5 atoms): 17 s on 8 vCPUs (AMD EPYC).", "optB88-vdW single point of a molecule in the DFT code, with a search for lower electronic states (5 atoms): 17 s on 8 vCPUs (AMD EPYC).", "HSE06-D3(BJ) single point of a molecule in the DFT code, with a search for lower electronic states (5 atoms): 19 s on 8 vCPUs (AMD EPYC).", "rev-vdW-DF2 single point, with a search for lower electronic states, 2 runs (72 to 77 atoms): 97 to 168 s each on 16 vCPUs (AMD EPYC).", "optB88-vdW single point, with a search for lower electronic states, 2 runs (72 to 77 atoms): 111 to 128 s each on 16 vCPUs (AMD EPYC).", "HSE06-D3(BJ) single point, with a search for lower electronic states, 2 runs (72 to 77 atoms): 645 to 1,510 s each on 16 vCPUs (AMD EPYC, Intel Xeon).", "rev-vdW-DF2 single points on 3 structures in the DFT code, with a search for lower electronic states, 2 runs (77 atoms): 682 to 706 s each on 16 vCPUs (Intel Xeon).", "optB88-vdW single points on 3 structures in the DFT code, with a search for lower electronic states, 2 runs (77 atoms): 380 to 392 s each on 16 vCPUs (AMD EPYC).", "HSE06-D3(BJ) single points on 3 structures in the DFT code, with a search for lower electronic states, 2 runs (77 atoms): 2,113 to 2,370 s each on 16 vCPUs (AMD EPYC).", "r²SCAN+rVV10 force constants by finite differences in the DFT code, 5 runs (72 to 77 atoms): 328 to 1,172 s each on 16 vCPUs (AMD EPYC, Intel Xeon).", "r²SCAN+rVV10 force constants by finite differences in the DFT code (5 atoms): 114 s on 8 vCPUs (AMD EPYC)."]}